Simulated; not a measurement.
{"formula": "ZnSnN2", "space_group": "I-42d", "property": "point defect", "of": {"defect": "interstitial N"}, "method": {"name": "HSE06 supercell at one k-point, with the atoms held where r²SCAN left them after a search in PBEsol, and corrected for its size", "program": "VASP 6.6.1, with our DFT code for the band gap and the permittivities, and pydefect 0.10.1 for the correction", "known_error": "This sort of defect wasn't checked systematically, but donors' levels deeper than 0.1 eV were 0.3 eV from measured ones on average, and anion vacancies' 0.5 eV."}, "notes": ["Charges from +3 to −3 were calculated, in a supercell of 64 atoms whose images lie 9.5 Å apart. There, at one mean-value k-point, away from Γ, VASP relaxed 27 defect structures with PBEsol, and then, with r²SCAN, the best at each charge that the defect held. A relaxation stops, often at its first step in the second functional, once it is predicted to gain under 4 meV more in the first or 8 meV in the second, and that gain is counted. One that runs out of steps may have up to 50 meV left. The size correction (after Kumagai and Oba) uses a static permittivity of 12.5 to 12.8 by axis, from our DFT code's perturbation theory with r²SCAN. That functional gives this crystal a direct gap of only 0.39 eV, so the permittivity is a rough one, from a coarse k-mesh that avoids the points of high symmetry.", "VASP then ran HSE06 on four of the defect's structures and on the perfect cell, with the atoms held. Those are the states that were stable in r²SCAN or might become so, and the hybrid hasn't tested any other charge. The valence-band top is the perfect cell's highest level, moved by r²SCAN's step from its k-point to the true top, and the gap of 1.2 eV is HSE06's by our DFT code. These values leave out spin–orbit coupling, which hardly changes the ground state's gap.", "Each charge's spin was chosen at a k-point that splits degenerate levels, and in PBEsol unless another came close there, so a higher one may be the true one. Only its likeliest places were calculated, so a lower one may have been missed. Only the nearest neighbours are listed, so longer bonds may be left out."], "caution": "Some of these results are doubtful; see the notes after them.", "structure": {"cell": {"a": 4.745, "c": 9.575}, "sites": [["Zn", "4a", 0, 0, 0], ["Sn", "4b", 0, 0, 0.5], ["N", "8d", 0.2468, 0.25, 0.125]], "relaxed_in": "r²SCAN", "starting_structure": "a calculated one from the Open Quantum Materials Database"}, "values": {"host_band_gap_eV": 1.17, "stable_charges": [2, 1, 0], "further_charges_may_be_stable": true, "transition_levels": [{"charges": "+2/+1", "above_valence_band_eV": 0.66, "below_conduction_band_eV": 0.51}, {"charges": "+1/0", "above_valence_band_eV": null, "below_conduction_band_eV": null}]}, "ground_state": {"method": "r²SCAN", "program": "our DFT code", "energy_above_hull_meV_per_atom": 8, "magnetic_order": "none"}, "notes_on_the_results": {"notes": ["As the Fermi level rises through the gap, the defect's charge goes from +2 to +1, then 0. (+2/+1) lies 0.66 eV above the valence-band top and 0.51 eV below the conduction-band bottom. (+1/0) isn't settled: at a charge of 0, a further electron may well be held like the one before it, but this method can't show by how much. It isn't known whether the defect can turn negative.", "Counting from the valence-band top, the study from r²SCAN's energies, in the same gap, has (+2/+1) at 0.76 eV; (+1/0) not settled.", "At a charge of +1, with two unpaired electrons and 74% of the atoms' spin on two N, it has 1 N at 1.29 Å. At a charge of +2, with one unpaired electron and 58% of the atoms' spin on one N, it has 1 N at 1.20 Å.", "At a charge of +3, HSE06 leaves a force of 2.9 eV/Å, net of any in the perfect cell, on an atom of a localised state that misses being stable by 0.34 eV, so that state might gain up to some tenths of an eV by relaxing.", "These further numbers aren't settled. By HSE06's own states, at +3, +2, +1 and 0, (+1/0) lies 0.85 eV inside the conduction band.", "The remaining notes are on the crystal's structure and ground state.", "The crystal lies 8 meV per atom above another structure of this formula, one from the Materials Project in space group Pna2_1.", "In r²SCAN, a gap as narrow as this crystal's is often half the real one, or less."]}, "run_times": {"this_property": ["Our DFT code, r²SCAN single point (8 atoms, 75 k-points): 5 s on 4 vCPUs (AMD EPYC).", "Our DFT code, HSE06 single point (8 atoms, 147 k-points): 7.5 min on 16 vCPUs (AMD EPYC).", "Our DFT code, r²SCAN single point with band energies (8 atoms, 6×6×6 k-mesh, bands at 4 k-points): 9 s on 4 vCPUs (AMD EPYC).", "Our DFT code, r²SCAN DFPT permittivity and Born charges with their ground state (8 atoms, 75 k-points): 3.1 min on 4 vCPUs (AMD EPYC).", "Our DFT code, r²SCAN DFPT Γ-point phonons with their ground state (8 atoms, 75 k-points): 10 min on 4 vCPUs (AMD EPYC).", "pydefect, finite-size charge corrections, 34 runs: 2 to 3 s each on 4 vCPUs, summing to 87 s.", "Its runs, timed or not, include those on the perfect crystal, and the semilocal search for the defect's structures."]}}